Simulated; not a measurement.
{"formula": "K2IrH6", "space_group": "Fm-3m", "property": "band gap", "method": {"name": "HSE06, without phonons or spin–orbit coupling", "program": "dft", "known_error": "In our one test on a magnet of a 4d or 5d metal HSE06's gap was about 2 eV wider than the measured one, and in 44 magnetic insulators of 3d metals it missed by 0.7 eV on average."}, "notes": ["The least direct gap is taken within one spin.", "Spin–orbit coupling, which is left out, may change this gap.", "An atomic sphere holds only a third to three quarters of a 4d or 5d ion's spin.", "The remaining notes are on the crystal's structure and ground state.", "The magnetic orders were compared without spin–orbit coupling, which is strong on Ir, and can change which is lowest.", "r²SCAN can choose the wrong magnetic order, or give one to a crystal that really has none."], "caution": "The crystal's structure or ground state is in some doubt; see the notes after the results.", "values": {"band_gap_eV": 2.03, "gap_type": "between opposite spins", "valence_top_at": "L", "conduction_bottom_at": "X", "least_direct_gap_eV": 2.23, "least_direct_gap_at": "L", "band_gap_with_spin_orbit_eV": null, "sizes_of_the_largest_moments_within_atomic_spheres_μB": {"Ir": 0.42}}, "structure": {"cell": {"a": 8.185}, "sites": [["K", "8c", 0.25, 0.25, 0.25], ["Ir", "4a", 0, 0, 0], ["H", "24e", 0.2052, 0, 0]], "relaxed_in": "r²SCAN", "starting_structure": "a calculated one, made by putting other elements into a structure from the Materials Project or the Crystallography Open Database and relaxing it with the learned potential PET-OMat"}, "ground_state": {"method": "r²SCAN", "program": "dft", "energy_above_hull_meV_per_atom": 189, "band_gap_eV": 0.75, "band_gap_with_spin_orbit_eV": 0.51, "magnetic_order": "ferromagnetic", "kind_of_order_is_decided_in_this_method": false}, "notes_on_the_results": {"notes": ["The valence top is in the majority spin, and the conduction bottom in the other.", "HSE06 with spin–orbit coupling isn't set up here for magnets. The change that the coupling makes in r²SCAN would leave a gap of 1.78 eV, but what it does to this partly filled shell there needn't hold in HSE06.", "The remaining notes are on the crystal's structure and ground state.", "The magnetic order is undecided, since the lowest states are too close to rank with confidence.", "The gap depends on the order: in r²SCAN and on the same k-points, another state, with opposed spins and no net moment, has a gap that is 0.09 eV wider.", "A distortion to a lower symmetry strains the crystal by up to 2.8% and shifts atoms by up to 0.06 Å, which is averaged out in the structure that is given."]}, "run_times": {"this_property": ["HSE06 single point with band energies (9 atoms, 75 k-points, bands at 5 k-points, spin-polarised): 33 s on 16 vCPUs (Intel Xeon)."]}}